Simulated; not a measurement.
{"formula": "TcI2F2", "space_group": "Immm", "property": "Bader charges", "method": {"name": "r²SCAN+rVV10, with Bader's analysis of the density", "program": "our DFT code", "known_error": "In our tests on over 100 crystals, our DFT code's and VASP's mean charges of an element differed by 0.01 e in the median, and by about 0.3 e at most, in perchlorates, where our DFT code's match a calculation with all the electrons."}, "notes": ["A Bader charge is not an oxidation state: in a salt it's usually smaller, and in an alloy it also counts how the atoms share the space.", "Our own script averages the atoms' charges, and gives any maximum of the density on a bond between two like atoms of a non-metal or metalloid to those atoms.", "The values leave out spin–orbit coupling.", "The remaining notes are on the crystal's structure and ground state.", "Without a U, the gap in r²SCAN+rVV10 of a compound with moments on an open d shell can be several times too narrow.", "r²SCAN+rVV10 can choose the wrong magnetic order, or give one to a crystal that really has none."], "values": {"mean_charges_e": {"Tc": 1.44, "I": -0.05, "F": -0.67}, "mean_basin_volumes_Å3": {"Tc": 13.5, "I": 35.7, "F": 15.4}}, "structure": {"cell": {"a": 7.222, "b": 7.898, "c": 8.112}, "sites": [["Tc", "4e", 0.2101, 0, 0], ["I", "4i", 0, 0, 0.2694], ["I", "4j", 0.5, 0, 0.2208], ["F", "8n", 0.2132, 0.2436, 0]], "relaxed_in": "r²SCAN+rVV10", "starting_structure": "a calculated one from the Alexandria database"}, "ground_state": {"method": "r²SCAN+rVV10", "program": "our DFT code", "energy_above_hull_meV_per_atom": 55, "magnetic_order": "antiferromagnetic"}, "run_times": {"this_property": ["Our DFT code, r²SCAN+rVV10 single point with Bader charges (20 atoms, 96 k-points, spin-polarised): 59 s on 16 vCPUs (Intel Xeon)."]}}